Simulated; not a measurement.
{"formula": "Cs7Fe2O8", "space_group": "P2_1/c", "property": "relaxed structure and formation energy", "method": {"name": "r²SCAN+U (U = 2.5 eV on Fe)", "program": "dft", "known_error": "On oxides and halides with a U in our tests, it missed measured formation enthalpies by 0.03 eV per atom and volumes by 1% on average. Its competing phases and elements may have used any of our builds. Put on one zero, their energies agreed within 0.13 meV per atom in nine of ten, but about one magnetic run in fifty ended in another state."}, "notes": ["DFT took every step of the relaxation. No distortion of lower symmetry was looked for, except any that an order of spins or orbitals brings, so the crystal may be unstable against one.", "The hull is built from a list of measured and predicted phases of these elements, in the same method. Most of those were relaxed by a learned potential and then loosely by DFT, which in a few left the potential's cell as it was.", "The energies of the metals with a U, and of O₂, F₂ and Cl₂, each have a shift that is fitted to measured formation enthalpies.", "A label such as Cs1 counts that element's sites, in the structure's order.", "The formation energy is relative to bcc Cs, Fe's fitted energy and O₂'s fitted energy.", "Our list of phases has no other structure of this formula, so none was compared.", "In our tests on oxides, the gap in r²SCAN with a U missed measured ones by 0.5 eV on average, and was about as often too wide as too narrow.", "r²SCAN+U can choose the wrong magnetic order, or give one to a crystal that really has none."], "caution": "Some of these results are doubtful; see the notes after them.", "values": {"formation_energy_eV_per_atom": -1.519, "energy_above_hull_meV_per_atom": 0, "band_gap_eV": 0.42, "gap_is_direct": true, "least_direct_gap_eV": 0.42, "density_g_per_cm3": 4.87, "volume_Å3_per_atom": 23.49, "magnetic_order": "ferromagnetic", "kind_of_order_is_decided_in_this_method": false, "net_moment_μB_per_formula_unit": 7.0, "dimensions_of_bonding": 3, "is_polar": false, "nearest_neighbours_Å": {"Fe–O": 1.72, "Cs–O": 2.85}, "neighbours": {"Cs1": "6 O at 2.88 to 3.64 Å and 1 Fe at 3.50 Å [2 more O at 3.99 to 4.08 Å]", "Cs2": "8 O at 2.95 to 3.90 Å, 3 Fe (1 at 3.51, 1 at 3.78 and 1 at 3.88 Å) and 2 Cs at 3.70 and 3.74 Å", "Cs3": "6 O at 2.89 to 3.46 Å [2 more O at 4.02 to 4.13 Å]", "Cs4": "7 O (5 at 2.86 to 3.24 and 2 at 3.69 to 3.81 Å) and 3 Fe (1 at 3.57, 1 at 3.66 and 1 at 3.82 Å)", "Cs5": "8 O at 2.94 to 3.72 Å and 1 Fe at 3.61 Å", "Cs6": "6 O at 2.92 to 3.30 Å", "Cs7": "5 O at 2.85 to 3.10 Å [distorted CsO₅ trigonal bipyramid; 1 more O at 3.99 Å]", "Fe1": "4 O (2 at 1.72 and 2 at 1.73 Å) [FeO₄ tetrahedron, angles 100 to 116°]", "Fe2": "4 O (1 at 1.80, 1 at 1.81 and 2 at 1.82 Å) [FeO₄ tetrahedron, angles 102 to 126°]", "O1": "1 Fe at 1.82 Å and 6 Cs (5 at 2.85 to 3.22 and 1 at 3.72 Å)", "O2, O4, O7 and O8": "1 Fe at 1.73 to 1.81 Å and 5 Cs at 2.86 to 3.44 Å", "O3 and O6": "1 Fe at 1.72 Å and 7 Cs at 2.98 to 3.90 Å", "O5": "1 Fe at 1.82 Å and 6 Cs at 2.97 to 3.67 Å"}, "shortest_distances_of_other_pairs_Å": {"Cs–Fe": 3.49}, "lowest_mixture_of_other_formulas": [{"formula": "Cs6Fe2O7", "space_group": "P2_1/c", "share_of_atoms": 0.882, "formation_energy_eV_per_atom": -1.554, "structure_is_by_analogy": true}, {"formula": "Cs2O2", "space_group": "Immm", "share_of_atoms": 0.118, "formation_energy_eV_per_atom": -1.218, "structure_is_from": "the Materials Project"}], "energy_above_that_mixture_meV_per_atom": -5}, "structure": {"cell": {"a": 6.632, "b": 11.084, "c": 21.747, "beta": 92.32}, "sites": [["Cs", "4e", 0.1024, 0.0561, 0.1251], ["Cs", "4e", 0.114, 0.6675, 0.8039], ["Cs", "4e", 0.1992, 0.0594, 0.451], ["Cs", "4e", 0.2798, 0.7167, 0.1334], ["Cs", "4e", 0.307, 0.1074, 0.9665], ["Cs", "4e", 0.3735, 0.5039, 0.2872], ["Cs", "4e", 0.394, 0.1459, 0.61], ["Fe", "4e", 0.2236, 0.1662, 0.2914], ["Fe", "4e", 0.2194, 0.726, 0.4722], ["O", "4e", 0.0044, 0.696, 0.9365], ["O", "4e", -0.0078, 0.5885, 0.2314], ["O", "4e", 0.1789, 0.2158, 0.8403], ["O", "4e", 0.2111, 0.6153, 0.5323], ["O", "4e", 0.3124, 0.641, 0.4076], ["O", "4e", 0.3355, 0.2414, 0.2324], ["O", "4e", 0.3675, 0.049, 0.3216], ["O", "4e", 0.3658, 0.6547, 0.0093]], "relaxed_in": "r²SCAN+U (U = 2.5 eV on Fe)", "before_relaxation": {"source": "a calculated one from the Materials Cloud three-dimensional crystals database, as copied in the data set Massive Atomic Diversity", "space_group": "P2_1/c", "cell": {"a": 6.61, "b": 10.837, "c": 21.322, "beta": 92.99}, "sites": [["Cs", "4e", 0.0926, 0.0481, 0.1323], ["Cs", "4e", 0.1061, 0.6658, 0.8018], ["Cs", "4e", 0.2049, 0.0544, 0.4508], ["Cs", "4e", 0.2825, 0.7125, 0.1365], ["Cs", "4e", 0.3013, 0.1105, 0.9673], ["Cs", "4e", 0.3803, 0.5001, 0.2843], ["Cs", "4e", 0.3965, 0.1569, 0.6139], ["Fe", "4e", 0.217, 0.1654, 0.2942], ["Fe", "4e", 0.2195, 0.7221, 0.4729], ["O", "4e", 0.003, 0.7026, 0.9384], ["O", "4e", 0.0081, 0.5867, 0.2264], ["O", "4e", 0.158, 0.2079, 0.8404], ["O", "4e", 0.2151, 0.6147, 0.5345], ["O", "4e", 0.3052, 0.6411, 0.4075], ["O", "4e", 0.3423, 0.2367, 0.234], ["O", "4e", 0.3674, 0.0432, 0.3242], ["O", "4e", 0.3795, 0.6634, 0.0074]]}}, "notes_on_the_results": {"notes": ["The lowest orders that were compared lie within 1 meV per magnetic atom of each other, so in this method the crystal would order only below about 10 K, if at all, unless other pairs of spins couple more strongly.", "Started from a learned potential's guess instead, DFT ends with 36 of the 68 atoms over 0.15 Å from the places that are given, by up to 0.37 Å for Cs, in a cell that is strained by up to 3%. That is 43 meV higher for all 68 atoms together, though on another k-mesh.", "The magnetic order is undecided, since the lowest states are too close to rank with confidence.", "Occupations of the d shells' natural orbitals, out of 1 for each spin, with U = 2.5 eV on Fe: Fe1, majority 0.99 × 3, 0.66, 0.65 and minority 0.41 × 2, 0.35, 0.28, 0.26; Fe2, majority 0.99 × 4, 0.69 and minority 0.35, 0.28 × 2, 0.21, 0.18.", "The electrons with a U may settle in several states, and this is the lowest that a search found in this cell.", "The band gap is direct, at the zone-boundary point k = (0.5, 0, 0). Both edges of the gap belong to the majority spin. Here k is in the reciprocal axes of the conventional cell."]}, "run_times": {"relaxation_and_ground_state": ["The learned potential PET-OMat, first guess at the structure, which DFT may not use (68 atoms): 10 s on 4 vCPUs (Intel Xeon).", "r²SCAN+U single point, 139 runs: from 12 s (68 atoms, 12 k-points, light settings) to 5.2 min (68 atoms, 36 k-points, spin-polarised) on 16 vCPUs, summing to 2.8 h.", "r²SCAN+U search for the lowest filling of the orbitals, 6 runs (68 atoms, 4 k-points, spin-polarised, light settings): 44 s to 18 min each on 16 vCPUs, summing to 34 min.", "r²SCAN+U relaxation, 5 runs (68 atoms): from 36 s (30 k-points, 2 steps) to 8.5 min (30 k-points, spin-polarised, 17 steps) on 16 vCPUs (AMD EPYC), summing to 13 min.", "r²SCAN+U single point with band energies, 2 runs (68 atoms, 36 k-points, spin-polarised): 2.0 min (bands at 43 k-points) and 2.1 min (bands at 31 k-points) on 16 vCPUs (AMD EPYC).", "Together these used 58 vCPU-hours."]}}